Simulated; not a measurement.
{"formula": "La2InSn2", "space_group": "P4/mbm", "property": "Bader charges", "method": {"name": "r²SCAN, with Bader's analysis of the density", "program": "our DFT code", "known_error": "In our tests on over 100 crystals, our DFT code's and VASP's mean charges of an element differed by 0.01 e in the median, and by about 0.3 e at most, in perchlorates, where our DFT code's match a calculation with all the electrons."}, "notes": ["A Bader charge is not an oxidation state: in a salt it's usually smaller, and in an alloy it also counts how the atoms share the space.", "Our own script averages the atoms' charges, and gives any maximum of the density on a bond between two like atoms of a non-metal or metalloid to those atoms.", "Electrons between the atoms, as in an electride, count as an atom's unless the density has a maximum there.", "The values leave out spin–orbit coupling."], "caution": "The crystal's structure or ground state is in some doubt; see the notes after the results.", "structure": {"cell": {"a": 8.044, "c": 4.719}, "sites": [["La", "4g", 0.1769, 0.6769, 0], ["In", "2b", 0, 0, 0.5], ["Sn", "4h", 0.3729, 0.8729, 0.5]], "relaxed_in": "r²SCAN", "starting_structure": "a calculated one from the Alexandria database"}, "values": {"mean_charges_e": {"La": 1.36, "In": -0.45, "Sn": -1.13}, "mean_basin_volumes_Å3": {"La": 25.8, "In": 33.6, "Sn": 33.7}}, "ground_state": {"method": "r²SCAN", "program": "our DFT code", "energy_above_hull_meV_per_atom": 51, "magnetic_order": "none"}, "notes_on_the_results": {"notes": ["The remaining notes are on the crystal's structure and ground state.", "Learned potentials relaxed some other structures of this formula and put them higher, and DFT didn't calculate them, so one may still be lower."]}, "run_times": {"this_property": ["Our DFT code, r²SCAN single point with Bader charges (10 atoms, 300 k-points): 28 s on 4 vCPUs (AMD EPYC)."]}}